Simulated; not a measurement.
{"formula": "Pd7Ge2Sb", "space_group": "I4/mmm", "property": "optical response and colour of a metal", "method": {"name": "r²SCAN", "program": "dft", "known_error": "In our tests on 21 metals, its reflectance near 633 nm missed the measured one by 4 percentage points in the median, but by 19 to 28 in copper, TiN and AuAl₂, and in an earlier test by 38 in VN."}, "notes": ["The spectrum is that of independent particles, without local fields or spin–orbit coupling. The free electrons' damping isn't calculated, but taken as 0.1 eV. The transitions between bands are smeared by 0.1 eV, and their lifetimes, which would smooth peaks and dips, are left out.", "A reflectance is a flat surface's at normal incidence, and the colour is that of its mirror reflection in daylight. They and ε are means over polarisations. The film is free-standing and has that mean ε, and the sunlight is AM1.5G. The sphere is far smaller than the wavelength, and a value for a range is a mean over photon energy.", "The lowest plasmon is taken as the first energy at which ε₁ rises through zero with an ε₂ under 2, or under 5 if that zero is sharp. The strongest peak of energy loss can lie far higher. Over 8 eV ε₁ often grazes zero, so the plasmon can be many eV wide, and another zero could have counted. Its energy hasn't been tested against measurement."], "values": {"unscreened_plasma_energy_of_free_electrons_eV": 4.93, "least_unscreened_plasma_energy_over_polarisations_eV": 4.59, "polarisation_of_plasmon_and_onset": "none, as they are those of the mean ε", "lowest_plasmon_eV": 13.58, "interband_onset_eV": null, "reflectance_percent": {"450 nm": 51, "550 nm": 59, "633 nm": 56, "650 nm": 56}, "permittivity_at_633_nm": {"ε1": -2.7, "ε2": 19}, "interband_ε2": {"0.5 eV": 45, "0.75 eV": 40, "1 eV": 33, "1.25 eV": 25, "1.5 eV": 20, "2 eV": 19, "3 eV": 11, "5 eV": 6.8}, "plasmonic_quality_−ε1/ε2_at_633_nm": 0.14, "colour_CIELAB": {"L*": 80, "a*": -3, "b*": 6, "C*": 7}, "sunlight_absorbed_by_an_opaque_piece_percent": 39, "daylight_through_a_10_nm_film_percent": 25, "width_of_hyperbolic_range_eV": 0.0, "absorption_of_a_small_sphere_in_water_um2_per_um3": {"400 to 700 nm": 19, "700 to 1350 nm": 6.0}, "mean_interband_ε2_from_800_to_2500_nm": 31}, "structure": {"cell": {"a": 4.028, "c": 20.092}, "sites": [["Pd", "2a", 0, 0, 0], ["Pd", "4d", 0, 0.5, 0.25], ["Pd", "8g", 0, 0.5, 0.1019], ["Ge", "4e", 0, 0, 0.1742], ["Sb", "2b", 0, 0, 0.5]], "relaxed_in": "r²SCAN", "starting_structure": "a calculated one from the Alexandria database"}, "ground_state": {"method": "r²SCAN", "program": "dft", "energy_above_hull_meV_per_atom": 35, "magnetic_order": "none"}, "notes_on_the_results": {"notes": ["The free electrons' plasma energy is 4.93 eV (5.1 across c and 4.6 along c). The mean ε₁ first rises through zero at 4.96 eV, but with an ε₂ of 6.8 that is too damped to count as a plasmon. The lowest zero that is sharp, or has little loss, is the plasmon at 13.58 eV.", "The mean ε₂ of the transitions between bands is already over 1 at 0.3 eV, the lowest energy that is looked at, so no onset is given. A clear window, in which it stays under 1 just above the plasmon, is looked for only where the plasmon lies under 5 eV.", "At 633 nm, by axis, ε is 1.4 + 19i across c and −11 + 20i along c. Depending on the polarisation, it reflects 51% across c and 66% along c, a contrast of 15 points.", "The absorption of a small sphere of it in water has no strong, clear peak between 0.5 and 5 eV, but rises to 62 μm² per μm³ by 5 eV. The sphere's plasmon needs ε₁ near −3.5 and a small ε₂.", "From 4.75 eV to 5.44 eV, ε₁ is negative for one polarisation and positive for another, and that is the widest of several such stretches. But to count as hyperbolic it has to be larger in size than ε₂ in both, and no such range is 0.05 eV wide. Within that stretch it comes nearest at 5.25 eV, where ε is −0.78 + 7.1i across c and 0.78 + 7.4i along c."]}, "run_times": {"this_property": ["r²SCAN single point with independent-particle optics (10 atoms, 512 k-points, 171 bands, k·p interpolation between the k-points): 3.4 min on 4 vCPUs (Intel Xeon)."]}}